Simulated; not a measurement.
{"formula": "Rb2MoAs2O9", "space_group": "P-1", "property": "band gap", "method": {"name": "HSE06, without phonons or spin–orbit coupling, but for the values that name the coupling", "program": "dft"}, "notes": ["Coordinates of k are in the reciprocal axes of the conventional cell."], "structure": {"cell": {"a": 7.638, "b": 7.589, "c": 9.003, "alpha": 70.05, "beta": 76.91, "gamma": 88.49}, "sites": [["Rb", "2i", 0.0723, 0.2618, 0.1588], ["Rb", "2i", 0.1888, 0.3249, 0.6252], ["Mo", "2i", 0.4286, 0.7295, 0.7511], ["As", "2i", 0.314, 0.8506, 0.4028], ["As", "2i", 0.329, 0.6694, 0.1383], ["O", "2i", 0.1114, 0.7488, 0.4788], ["O", "2i", 0.1228, 0.7109, 0.1175], ["O", "2i", 0.2734, 0.5417, 0.8378], ["O", "2i", 0.2941, 0.9166, 0.7273], ["O", "2i", 0.3292, 0.0838, 0.3535], ["O", "2i", 0.3486, 0.4492, 0.2611], ["O", "2i", 0.419, 0.8185, 0.2182], ["O", "2i", 0.4578, 0.7379, 0.5219], ["O", "2i", 0.4862, 0.7215, 0.9582]], "relaxed_in": "r²SCAN", "starting_structure": "a calculated one from the Materials Project"}, "values": {"band_gap_eV": 4.33, "gap_type": "indirect, but nearly direct", "valence_top_at": "zone-boundary point k = (0.5, 0.5, 0.5)", "conduction_bottom_at": "zone-boundary point k = (0, 0.5, 0.5)", "least_direct_gap_eV": 4.35, "least_direct_gap_at": "zone-boundary point k = (0.5, 0.5, 0.5)", "band_gap_with_spin_orbit_eV": 4.33}, "ground_state": {"method": "r²SCAN", "program": "dft", "energy_above_hull_meV_per_atom": 0, "band_gap_eV": 3.13, "magnetic_order": "none"}, "notes_on_the_results": {"notes": ["Spin–orbit coupling doesn't change the gap in r²SCAN on this structure, and so is taken not to change HSE06's."], "on_the_method": {"known_error": "In our tests on 35 oxides of early transition metals to which it gave over 4 eV, HSE06's gap was always wider than the measured one, mostly an edge of absorption, by 1.0 eV on average."}}, "run_times": {"this_property": ["HSE06 single point with band energies (28 atoms, 18 k-points, bands at 7 k-points): 62 s on 16 vCPUs (AMD EPYC).", "r²SCAN+SOC single point with band energies (28 atoms, 3×3×3 k-mesh, with a search for the band edges over many further k-points): 37 s on 16 vCPUs (AMD EPYC).", "Together these used 26 vCPU-minutes.", "Of these, the runs added for a study of the band edges with spin–orbit coupling (methods run: r²SCAN+SOC) used 9.9 vCPU-minutes.", "A calculation may also rest on runs that weren't added for it."]}}